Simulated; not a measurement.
{"material": "amorphous Si₆₅N₂₅H₁₀ at 2.243 g/cm³", "nominal_atomic_percent": {"H": 10.0, "N": 25.0, "Si": 65.0}, "how_its_cells_were_made": "Learned potentials (NEPs) cooled 6 melts of about 108 atoms (starting temperature 3100 to 3500 K) at 6.8 to 27 K/ps, at the stated density. Of several coolings of each, the amorphous one of lowest energy was annealed by the learned potential PET-MAD. The amorphous ones were 6 from NEP89. VASP, in r²SCAN+rVV10 without spin, then relaxed each glass's atoms at 0 K. Springs hindered gas molecules from forming while it was hot. The density is an input. So fast a quench leaves far more dangling bonds than a real film has, and the composition may really crystallise or unmix.", "cell": "Number 2 of 6. One cell's values scatter about the glass's.", "atoms_in_the_cell": {"H": 11, "N": 27, "Si": 71}, "structure": {"method": "A learned potential's quench, last relaxed in r²SCAN+rVV10 by our DFT code.", "cubic_cell_side_angstrom": 12.084, "positions_angstrom": {"H": [[4.12, 10.17, 3.53], [9.11, 7.74, 12.06], [11.57, 3.25, 5.04], [7.81, 7.14, 2.93], [9.78, 11.01, 11.58], [8.86, 10.47, 2.71], [0.36, 11.73, 1.95], [9.79, 0.75, 1.85], [9.13, 0.07, 9.64], [3.8, 0.78, 10.27], [10.72, 9.9, 0.62]], "N": [[7.77, 7.96, 5.89], [0.24, 7.34, 2.84], [0.68, 5.08, 1.95], [11.94, 8.43, 8.28], [1.79, 2.47, 4.26], [9.19, 1.76, 4.18], [8.23, 5.2, 11.85], [11.62, 6.87, 0.04], [1.66, 5.53, 4.61], [10.09, 6.76, 6.98], [1.97, 8.29, 12.06], [0.59, 5.8, 7.41], [8.81, 3.22, 1.72], [10.92, 4.28, 0.13], [0.67, 10.7, 6.46], [11.72, 0.68, 4.63], [2.98, 6.91, 2.33], [11.61, 9.49, 0.89], [1.98, 9.7, 2.27], [11.85, 10.0, 3.79], [10.01, 7.7, 4.26], [11.46, 2.64, 2.53], [0.35, 7.98, 5.61], [10.77, 5.92, 9.6], [9.91, 5.88, 2.02], [2.08, 11.71, 4.24], [10.19, 9.49, 6.36]], "Si": [[1.36, 6.61, 6.02], [1.07, 4.22, 8.11], [2.03, 11.32, 7.49], [5.97, 7.14, 0.96], [5.88, 9.65, 8.76], [3.68, 0.18, 1.16], [3.6, 1.17, 6.99], [5.29, 6.15, 11.05], [5.81, 11.33, 1.46], [6.68, 8.96, 4.91], [8.38, 4.88, 4.92], [9.66, 5.08, 6.8], [1.54, 6.17, 2.99], [4.26, 3.83, 2.99], [8.0, 10.61, 3.93], [9.51, 0.3, 11.07], [6.04, 2.28, 3.6], [4.18, 5.54, 7.89], [4.6, 6.21, 2.67], [3.7, 2.51, 0.96], [3.54, 7.4, 6.5], [11.47, 2.66, 8.73], [1.56, 4.52, 10.41], [7.9, 6.94, 11.72], [0.09, 3.63, 1.26], [9.14, 10.86, 5.99], [7.71, 1.86, 7.39], [6.51, 5.71, 8.06], [2.59, 4.01, 4.71], [11.88, 9.22, 6.74], [5.52, 10.83, 5.81], [6.07, 11.95, 3.76], [9.1, 6.52, 3.39], [5.1, 7.18, 4.72], [7.18, 11.42, 7.4], [1.15, 11.44, 9.73], [6.93, 6.39, 5.91], [0.08, 2.29, 4.08], [1.57, 2.65, 11.84], [0.48, 11.25, 4.79], [11.38, 6.76, 8.16], [0.35, 10.26, 2.16], [7.65, 3.81, 8.83], [6.7, 7.45, 9.63], [2.85, 8.45, 1.44], [9.4, 4.62, 0.9], [10.14, 0.81, 5.34], [5.02, 9.22, 0.76], [7.22, 2.45, 1.61], [4.47, 9.79, 10.63], [9.97, 4.44, 8.95], [3.05, 3.59, 7.01], [7.29, 0.63, 0.17], [9.81, 2.05, 2.55], [11.65, 8.28, 4.09], [5.8, 2.5, 11.83], [11.62, 5.5, 11.08], [11.91, 1.23, 10.57], [0.24, 8.4, 11.84], [6.87, 4.37, 11.01], [9.47, 7.98, 5.91], [11.54, 6.32, 1.68], [9.97, 2.21, 7.1], [2.54, 1.1, 5.0], [3.17, 11.69, 10.98], [2.68, 8.24, 10.44], [3.28, 6.01, 10.01], [7.86, 2.63, 5.01], [2.96, 10.92, 2.97], [0.63, 9.12, 9.68], [3.94, 9.7, 7.21]]}}, "density": {"method": "It's an input.", "g_per_cm3": 2.24}, "pressure": {"method": "The static pressure at that density, in r²SCAN+rVV10 by our DFT code.", "known_error": "It was within 1.5 GPa of VASP's in 19 films. It depends on the quench, and isn't a prediction of a deposited film's stress.", "gpa": -1.8}, "thermal_conductivity": {"method": "Calculated by the harmonic theory of Allen and Feldman, in r²SCAN+rVV10 without spin, by our plane-wave PAW DFT code. That relaxed the cell's atoms again at its volume, to 0.003 eV/Å, and found its force constants by perturbation theory, at 500 eV and the k-point (¼, ¼, ¼). They were interpolated to 4×4×4 wavevectors, with the long-ranged forces of the Born charges. A mode's diffusivity sums its couplings to the others by the heat flux, and we gave that sum's delta function a Gaussian's standard deviation of 1.3 meV, which is four spacings of the lower half of the modes. The modes have Bose–Einstein statistics, and the structure is frozen at every temperature. Anharmonicity, the long free paths of sound waves, any electrons' heat and a film's interfaces are left out.", "known_error": "It failed its check, and can read far too low. For 17 films of silicon nitride, silicon and carbon at room temperature, it gave a median 0.7 of the measured value, and 0.4 to 1.0 for eight in ten. It told them apart no better than one constant does. Hydrogenated silicon came out at a third of the measured value, and a bulk diamond-like carbon at under a tenth. Three carbon films read 0.8 to 1.5 at room temperature, and 0.4 to 0.9 at 100 K.", "cautions": ["Some of these results are doubtful; see the notes after them."], "at_300_k_w_per_m_k": 0.68, "along_x_y_and_z_at_300_k_w_per_m_k": [0.596, 0.729, 0.716], "by_temperature_w_per_m_k": {"100 K": 0.36, "150 K": 0.5, "200 K": 0.587, "250 K": 0.643, "300 K": 0.68, "400 K": 0.725, "500 K": 0.75, "600 K": 0.765}, "notes_on_the_results": {"cautions": ["In this cell, halving or doubling the Gaussian changes the value at 100 K by 13%."]}}, "dielectric_response": {"method": "Perturbation theory in r²SCAN+rVV10 by our DFT code, on a shifted 2×2×2 mesh, with the ions' part from the harmonic modes at Γ. One soft mode can dominate that part in a cell.", "known_error": "These weren't checked against measurements, and defect levels in a quenched cell's gap can inflate them. In 16 cells the electronic constant was a median 7% above that of a method in VASP, and the static one 11%.", "electronic_dielectric_constant": 10.0, "static_dielectric_constant": 13.0, "mean_born_charges_e": {"H": -0.49, "N": -3.05, "Si": 1.24}}, "run_times": ["r²SCAN+rVV10 relaxation, perturbation theory with a field and Allen–Feldman sums in our DFT code (109 atoms): 861 s on 16 vCPUs (AMD EPYC)."]}